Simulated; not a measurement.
{"material": "amorphous Ta₂O₅ on Si₃Ge", "family": "amorphous insulators on silicon, germanium and other cubic channels", "design": {"channel": "Si3Ge", "host": "Ta", "guest": null, "share": 0.2, "nitrogen": 0}, "what": "one periodic stack of amorphous Ta₂O₅ and Si₃Ge(001), with two interfaces", "formula": "Ta32Ge24O96Si64", "method": "A stack is periodic, with two abrupt interfaces on Si₃Ge(001), and has no native oxide, interlayer, hydrogen or fixed charge. The insulator has just enough extra anions to take the electrons of the faces' cut bonds. The channel is an unstrained, ordered cell of eight atoms, and not a random alloy. The insulator was melted and quenched between the faces by the learned potential PET-MAD, with every mass set to 25 u, under restraints that keep the channel whole, its back bonds free of anions, the anions apart and the film unpolarised. Then r²SCAN relaxed it for up to about eight steps at one k-point, with the channel's inner planes held, and lined up the two sides by the potentials at their atoms. The insulator's edges are medians over 6 cells of the glass alone, which PET-MAD quenched and r²SCAN relaxed. They are from PBE0 with 1/ε∞ of exact exchange, in one snapshot of PET-MAD's zero-point and 300 K vibrations. The channel's edges are HSE06's at r²SCAN's lattice, with the valence edge raised as spin–orbit coupling raises r²SCAN's. The code is our DFT code, but for the channel's lattice and spin–orbit shift and the glass's ε∞, which are VASP's.", "check_against_measurements": {"summary": "This method failed its check, against internal photoemission from one group on 12 channels and photoemission from seven groups on silicon. Between channels, a change in the insulator's conduction edge over the channel's valence edge was 0.68 eV off (root mean square), where 0.5 was allowed and predicting no change gives 0.70. A change of insulator was 0.69 eV off for electrons, against 0.64, and 0.87 for holes, against 0.92. Without silica, both were about twice as far off as predicting no change. Against internal photoemission, the conduction edges of insulators other than silica lay 0.5 eV too low on silicon, on average, and 0.5 eV too high on germanium. Barriers for holes were 0.7 eV too high on average, and Al₂O₃'s and HfO₂'s on silicon 0.9 to 2.3 eV too high. Nine of the alloy channels weren't compared, SiGe among them. The channel's gap, which the barrier for electrons subtracts, is unchecked, as are the density, the permittivity and the bonds.", "properties": {}}, "caveats": ["The potential feels no long-range field, and it sets where the ions near the interface end up, and so the interface's dipole. Melting eight pairs again in r²SCAN moved their mean barriers by up to 0.7 eV, and the standard errors leave that out.", "A stack has a gap if r²SCAN gives it over 0.3 eV at its one k-point. The others are averaged in, and the mean is unsound if they are the majority.", "By our own rule, a cell is partly crystallised if its cations' strongest Bragg peak is over half a perfect crystal's. Glassy ones have 0.15 to 0.4 of it, and some lie between.", "The hybrid's gaps of these glasses can miss those of real films by about 2 eV either way. Silica's is 9.9 eV against a measured 8.9 (Afanas'ev and Stesmans, 2000)."], "against_photoemission": "This very pair wasn't compared. In the check's Ta₂O₅ on Si, the barrier for holes is 0.53 eV above one group's measured value. This design may miss by another amount.", "this_stack": {"electron_barrier_ev": 1.171, "hole_barrier_ev": 3.593, "r2scan_gap_at_one_k_point_ev": 1.091}, "mean_of_all_stacks": {"electron_barrier_ev": 0.82, "hole_barrier_ev": 3.944, "percent_with_a_gap": 90.0}, "partly_crystallised": false, "strongest_bragg_peak_of_the_cations": 0.253, "mean_atom_of_the_channel_faces": {"bonds_to_insulator_anions": 2.0, "bonds_to_insulator_cations": 0.0, "bonds_along_the_face": 0.0, "share_with_under_four_bonds": 0.0}, "largest_force_left_ev_angstrom": 0.09, "quench_ps": 13.8, "structure_from_learned_potential": {"lattice_angstrom": [[10.99, 0.0, 0.0], [0.0, 10.99, 0.0], [0.0, 0.0, 32.746]], "sites_fractional": [["Si", 0.0056, 0.0512, 0.4314], ["Si", 0.2294, 0.2328, 0.4198], ["Si", 0.9746, 0.4809, 0.4176], ["Si", 0.2722, 0.7773, 0.4207], ["Si", 0.4744, 0.9835, 0.4254], ["Si", 0.7692, 0.2828, 0.4153], ["Si", 0.5168, 0.5251, 0.4151], ["Si", 0.7355, 0.7121, 0.422], ["Ge", 0.1216, 0.373, 0.378], ["Si", 0.3739, 0.1231, 0.3801], ["Ge", 0.1106, 0.8849, 0.3864], ["Si", 0.3753, 0.6381, 0.3769], ["Ge", 0.6193, 0.3777, 0.375], ["Si", 0.878, 0.1338, 0.3791], ["Ge", 0.626, 0.8736, 0.3851], ["Si", 0.8755, 0.6247, 0.3762], ["Si", 0.0, 0.2497, 0.3347], ["Ge", 0.2449, 0.9984, 0.3378], ["Si", 0.0018, 0.7543, 0.3379], ["Ge", 0.2511, 0.5031, 0.3367], ["Si", 0.4955, 0.2455, 0.3361], ["Ge", 0.7505, 0.0, 0.3389], ["Si", 0.5054, 0.7555, 0.3362], ["Ge", 0.7509, 0.5019, 0.3335], ["Si", 0.1236, 0.1264, 0.2937], ["Si", 0.3764, 0.3736, 0.2937], ["Si", 0.1236, 0.6264, 0.2937], ["Si", 0.3764, 0.8736, 0.2937], ["Si", 0.6236, 0.1264, 0.2937], ["Si", 0.8764, 0.3736, 0.2937], ["Si", 0.6236, 0.6264, 0.2937], ["Si", 0.8764, 0.8736, 0.2937], ["Si", 0.9986, 0.0014, 0.2526], ["Si", 0.2514, 0.2486, 0.2526], ["Si", 0.9986, 0.5014, 0.2526], ["Si", 0.2514, 0.7486, 0.2526], ["Si", 0.4986, 0.0014, 0.2526], ["Si", 0.7514, 0.2486, 0.2526], ["Si", 0.4986, 0.5014, 0.2526], ["Si", 0.7514, 0.7486, 0.2526], ["Ge", 0.1236, 0.3736, 0.2107], ["Si", 0.3764, 0.1264, 0.2107], ["Ge", 0.1236, 0.8736, 0.2107], ["Si", 0.3764, 0.6264, 0.2107], ["Ge", 0.6236, 0.3736, 0.2107], ["Si", 0.8764, 0.1264, 0.2107], ["Ge", 0.6236, 0.8736, 0.2107], ["Si", 0.8764, 0.6264, 0.2107], ["Si", 0.9986, 0.2486, 0.1678], ["Ge", 0.2514, 0.0014, 0.1678], ["Si", 0.9986, 0.7486, 0.1678], ["Ge", 0.2514, 0.5014, 0.1678], ["Si", 0.4986, 0.2486, 0.1678], ["Ge", 0.7514, 0.0014, 0.1678], ["Si", 0.4986, 0.7486, 0.1678], ["Ge", 0.7514, 0.5014, 0.1678], ["Si", 0.1236, 0.1264, 0.1259], ["Si", 0.3764, 0.3736, 0.1259], ["Si", 0.1236, 0.6264, 0.1259], ["Si", 0.3764, 0.8736, 0.1259], ["Si", 0.6236, 0.1264, 0.1259], ["Si", 0.8764, 0.3736, 0.1259], ["Si", 0.6236, 0.6264, 0.1259], ["Si", 0.8764, 0.8736, 0.1259], ["Si", 0.9931, 0.0072, 0.0837], ["Si", 0.2544, 0.2477, 0.0864], ["Si", 0.9971, 0.4996, 0.0859], ["Si", 0.2527, 0.7501, 0.085], ["Si", 0.5011, 0.998, 0.0853], ["Si", 0.7575, 0.2468, 0.0839], ["Si", 0.5043, 0.4962, 0.0838], ["Si", 0.755, 0.7459, 0.0842], ["Ge", 0.1247, 0.3709, 0.0476], ["Si", 0.3837, 0.1312, 0.0454], ["Ge", 0.1147, 0.8727, 0.0458], ["Si", 0.3885, 0.6326, 0.0444], ["Ge", 0.6349, 0.3684, 0.0412], ["Si", 0.8816, 0.1361, 0.0376], ["Ge", 0.6287, 0.8732, 0.0437], ["Si", 0.8766, 0.6177, 0.0419], ["Si", 0.0243, 0.2557, 0.9974], ["Ge", 0.2578, 0.9946, 0.0082], ["Si", 0.0181, 0.7259, 0.0043], ["Ge", 0.2368, 0.5199, 0.0094], ["Si", 0.5265, 0.2255, 0.0026], ["Ge", 0.7324, 0.0155, 0.9987], ["Si", 0.534, 0.7275, 0.0017], ["Ge", 0.7448, 0.5066, 0.9909], ["O", 0.5313, 0.2483, 0.6953], ["O", 0.9382, 0.0529, 0.4752], ["O", 0.2472, 0.8976, 0.5918], ["O", 0.2297, 0.4737, 0.5141], ["Ta", 0.1363, 0.6097, 0.5003], ["O", 0.5761, 0.6454, 0.876], ["O", 0.2807, 0.0917, 0.7137], ["O", 0.0787, 0.0307, 0.5431], ["Ta", 0.1319, 0.0923, 0.9185], ["O", 0.5281, 0.0503, 0.4659], ["O", 0.8475, 0.9613, 0.8688], ["O", 0.9356, 0.6253, 0.6604], ["O", 0.0487, 0.2246, 0.8967], ["O", 0.4638, 0.4658, 0.4574], ["Ta", 0.7277, 0.5685, 0.8822], ["O", 0.5265, 0.2549, 0.7826], ["O", 0.199, 0.7214, 0.5373], ["Ta", 0.8221, 0.7216, 0.5256], ["Ta", 0.9674, 0.6155, 0.6024], ["Ta", 0.1461, 0.68, 0.8864], ["Ta", 0.5573, 0.5927, 0.5722], ["O", 0.6704, 0.422, 0.8491], ["Ta", 0.7361, 0.0193, 0.8307], ["O", 0.9073, 0.9997, 0.5917], ["Ta", 0.5453, 0.3105, 0.8389], ["O", 0.4045, 0.6718, 0.5837], ["O", 0.8692, 0.0975, 0.7973], ["O", 0.5103, 0.7633, 0.9531], ["O", 0.1041, 0.5961, 0.8351], ["O", 0.3305, 0.3318, 0.7336], ["O", 0.268, 0.4608, 0.9604], ["O", 0.9759, 0.6311, 0.5302], ["O", 0.7752, 0.2477, 0.7257], ["Ta", 0.9582, 0.5086, 0.8101], ["O", 0.9409, 0.6117, 0.762], ["Ta", 0.6144, 0.1709, 0.5002], ["O", 0.1977, 0.0313, 0.867], ["O", 0.677, 0.4824, 0.6927], ["O", 0.2522, 0.9841, 0.9512], ["Ta", 0.365, 0.8477, 0.9403], ["O", 0.3166, 0.6713, 0.8523], ["O", 0.8635, 0.878, 0.5265], ["Ta", 0.1676, 0.3743, 0.7289], ["O", 0.667, 0.1674, 0.8444], ["O", 0.6148, 0.1217, 0.9831], ["Ta", 0.38, 0.3889, 0.4992], ["O", 0.4359, 0.5952, 0.6954], ["O", 0.9028, 0.455, 0.5894], ["O", 0.3183, 0.1275, 0.7906], ["O", 0.8004, 0.7183, 0.9007], ["O", 0.6244, 0.7723, 0.7145], ["O", 0.1262, 0.6306, 0.9963], ["O", 0.8683, 0.3833, 0.4314], ["O", 0.9067, 0.3578, 0.7881], ["Ta", 0.5013, 0.7801, 0.8475], ["O", 0.6232, 0.6174, 0.4301], ["Ta", 0.5382, 0.8723, 0.7558], ["O", 0.1175, 0.7413, 0.7208], ["O", 0.3117, 0.6204, 0.7669], ["O", 0.1286, 0.1337, 0.4353], ["Ta", 0.6795, 0.3112, 0.6855], ["Ta", 0.2846, 0.7012, 0.7105], ["O", 0.6321, 0.62, 0.9977], ["O", 0.6766, 0.3015, 0.5361], ["O", 0.6471, 0.6767, 0.5332], ["O", 0.7402, 0.2656, 0.6336], ["Ta", 0.2458, 0.726, 0.5954], ["O", 0.1121, 0.039, 0.6443], ["O", 0.1369, 0.5798, 0.6006], ["O", 0.6231, 0.8928, 0.8563], ["Ta", 0.9019, 0.0561, 0.5359], ["O", 0.2818, 0.2, 0.9225], ["Ta", 0.125, 0.1204, 0.694], ["O", 0.8884, 0.2203, 0.5565], ["Ta", 0.4186, 0.1788, 0.7438], ["Ta", 0.9185, 0.2049, 0.7583], ["O", 0.9551, 0.7785, 0.9642], ["Ta", 0.0781, 0.9552, 0.5952], ["O", 0.1453, 0.444, 0.7848], ["O", 0.7166, 0.0648, 0.5265], ["O", 0.6814, 0.9399, 0.7821], ["O", 0.8232, 0.6954, 0.5843], ["O", 0.9941, 0.427, 0.7143], ["O", 0.7677, 0.9421, 0.952], ["O", 0.0035, 0.9924, 0.9304], ["O", 0.0465, 0.786, 0.6023], ["O", 0.115, 0.1535, 0.979], ["O", 0.4253, 0.9146, 0.8083], ["O", 0.4571, 0.3059, 0.9693], ["Ta", 0.2805, 0.5365, 0.813], ["O", 0.7475, 0.4971, 0.9351], ["O", 0.3724, 0.8783, 0.4375], ["O", 0.2715, 0.7318, 0.6544], ["O", 0.0956, 0.2255, 0.7538], ["O", 0.5946, 0.6673, 0.6291], ["O", 0.0429, 0.8051, 0.8842], ["O", 0.4432, 0.1644, 0.8592], ["O", 0.0576, 0.5741, 0.9181], ["O", 0.2578, 0.7244, 0.9308], ["O", 0.5107, 0.0331, 0.7365], ["Ta", 0.0163, 0.597, 0.7104], ["O", 0.543, 0.731, 0.7951], ["O", 0.2159, 0.4139, 0.8853], ["O", 0.4798, 0.3764, 0.8905], ["O", 0.9468, 0.4241, 0.8657], ["O", 0.7996, 0.7217, 0.4666], ["O", 0.1455, 0.2781, 0.6773], ["O", 0.6577, 0.4667, 0.5927], ["O", 0.1876, 0.5354, 0.7029], ["O", 0.8283, 0.5933, 0.8333], ["O", 0.9633, 0.0914, 0.7145], ["Ta", 0.7785, 0.3373, 0.5809], ["O", 0.7, 0.2317, 0.4558], ["Ta", 0.0538, 0.3972, 0.9071], ["Ta", 0.5905, 0.6331, 0.6832], ["Ta", 0.3472, 0.0446, 0.8388], ["O", 0.2191, 0.6951, 0.4582], ["O", 0.4007, 0.8996, 0.8855], ["O", 0.467, 0.4803, 0.5404], ["O", 0.2835, 0.2995, 0.4597], ["Ta", 0.8839, 0.8644, 0.9176], ["O", 0.3749, 0.8759, 0.9995], ["Ta", 0.3496, 0.3496, 0.9248], ["O", 0.0325, 0.537, 0.4585], ["O", 0.4083, 0.4291, 0.819], ["O", 0.3842, 0.8263, 0.7291], ["O", 0.9882, 0.3552, 0.9618], ["O", 0.4552, 0.2413, 0.5146]]}, "structure_after_r2scan": {"lattice_angstrom": [[10.99, 0.0, 0.0], [0.0, 10.99, 0.0], [0.0, 0.0, 32.746]], "sites_fractional": [["Si", 0.0062, 0.0474, 0.4287], ["Si", 0.2285, 0.2287, 0.4181], ["Si", 0.972, 0.4785, 0.4159], ["Si", 0.272, 0.7739, 0.4189], ["Si", 0.4727, 0.9796, 0.4231], ["Si", 0.7684, 0.2813, 0.4135], ["Si", 0.5152, 0.5241, 0.4131], ["Si", 0.7332, 0.7098, 0.4195], ["Ge", 0.1213, 0.3719, 0.3778], ["Si", 0.3736, 0.1213, 0.3793], ["Ge", 0.1088, 0.881, 0.3864], ["Si", 0.3742, 0.6361, 0.3756], ["Ge", 0.6168, 0.3754, 0.3744], ["Si", 0.8777, 0.1328, 0.3782], ["Ge", 0.6262, 0.8729, 0.3843], ["Si", 0.875, 0.6234, 0.3752], ["Si", 0.9999, 0.2495, 0.3341], ["Ge", 0.2435, 0.9969, 0.3374], ["Si", 0.0009, 0.753, 0.3371], ["Ge", 0.2502, 0.5016, 0.3358], ["Si", 0.4941, 0.2437, 0.3352], ["Ge", 0.7503, 0.9999, 0.3379], ["Si", 0.5051, 0.7544, 0.3355], ["Ge", 0.7496, 0.5004, 0.333], ["Si", 0.1236, 0.1264, 0.2937], ["Si", 0.3764, 0.3736, 0.2937], ["Si", 0.1236, 0.6264, 0.2937], ["Si", 0.3764, 0.8736, 0.2937], ["Si", 0.6236, 0.1264, 0.2937], ["Si", 0.8764, 0.3736, 0.2937], ["Si", 0.6236, 0.6264, 0.2937], ["Si", 0.8764, 0.8736, 0.2937], ["Si", 0.9986, 0.0014, 0.2526], ["Si", 0.2514, 0.2486, 0.2526], ["Si", 0.9986, 0.5014, 0.2526], ["Si", 0.2514, 0.7486, 0.2526], ["Si", 0.4986, 0.0014, 0.2526], ["Si", 0.7514, 0.2486, 0.2526], ["Si", 0.4986, 0.5014, 0.2526], ["Si", 0.7514, 0.7486, 0.2526], ["Ge", 0.1236, 0.3736, 0.2107], ["Si", 0.3764, 0.1264, 0.2107], ["Ge", 0.1236, 0.8736, 0.2107], ["Si", 0.3764, 0.6264, 0.2107], ["Ge", 0.6236, 0.3736, 0.2107], ["Si", 0.8764, 0.1264, 0.2107], ["Ge", 0.6236, 0.8736, 0.2107], ["Si", 0.8764, 0.6264, 0.2107], ["Si", 0.9986, 0.2486, 0.1678], ["Ge", 0.2514, 0.0014, 0.1678], ["Si", 0.9986, 0.7486, 0.1678], ["Ge", 0.2514, 0.5014, 0.1678], ["Si", 0.4986, 0.2486, 0.1678], ["Ge", 0.7514, 0.0014, 0.1678], ["Si", 0.4986, 0.7486, 0.1678], ["Ge", 0.7514, 0.5014, 0.1678], ["Si", 0.1236, 0.1264, 0.1259], ["Si", 0.3764, 0.3736, 0.1259], ["Si", 0.1236, 0.6264, 0.1259], ["Si", 0.3764, 0.8736, 0.1259], ["Si", 0.6236, 0.1264, 0.1259], ["Si", 0.8764, 0.3736, 0.1259], ["Si", 0.6236, 0.6264, 0.1259], ["Si", 0.8764, 0.8736, 0.1259], ["Si", 0.9925, 0.0075, 0.0836], ["Si", 0.2532, 0.2486, 0.0863], ["Si", 0.9971, 0.4987, 0.0856], ["Si", 0.2511, 0.7513, 0.0847], ["Si", 0.5007, 0.9973, 0.0851], ["Si", 0.7553, 0.2484, 0.0836], ["Si", 0.5029, 0.4976, 0.0835], ["Si", 0.7531, 0.7464, 0.0839], ["Ge", 0.1247, 0.3707, 0.0462], ["Si", 0.3815, 0.1305, 0.0454], ["Ge", 0.111, 0.8725, 0.0445], ["Si", 0.386, 0.633, 0.0435], ["Ge", 0.631, 0.3687, 0.0403], ["Si", 0.8791, 0.1364, 0.0372], ["Ge", 0.626, 0.8719, 0.0423], ["Si", 0.8752, 0.6177, 0.0419], ["Si", 0.0205, 0.2551, 0.9971], ["Ge", 0.259, 0.9911, 0.0087], ["Si", 0.0151, 0.7229, 0.0036], ["Ge", 0.2351, 0.5213, 0.0085], ["Si", 0.5241, 0.2225, 0.0026], ["Ge", 0.7306, 0.0162, 0.9987], ["Si", 0.5295, 0.7268, 0.0004], ["Ge", 0.7419, 0.5078, 0.9915], ["O", 0.524, 0.2342, 0.6936], ["O", 0.9382, 0.0482, 0.473], ["O", 0.2458, 0.8927, 0.59], ["O", 0.2294, 0.4699, 0.5122], ["Ta", 0.1366, 0.6052, 0.4981], ["O", 0.5718, 0.6368, 0.8753], ["O", 0.2747, 0.0831, 0.7119], ["O", 0.0773, 0.0243, 0.5414], ["Ta", 0.127, 0.0911, 0.9185], ["O", 0.5278, 0.0442, 0.464], ["O", 0.8421, 0.9556, 0.8675], ["O", 0.9299, 0.6143, 0.6579], ["O", 0.0419, 0.2203, 0.8953], ["O", 0.4627, 0.4632, 0.4555], ["Ta", 0.7247, 0.5624, 0.8819], ["O", 0.5189, 0.2461, 0.7814], ["O", 0.1959, 0.7183, 0.5356], ["Ta", 0.8213, 0.7158, 0.5228], ["Ta", 0.9639, 0.6082, 0.5999], ["Ta", 0.1391, 0.6747, 0.8851], ["Ta", 0.5566, 0.5888, 0.5704], ["O", 0.6661, 0.4142, 0.8476], ["Ta", 0.731, 0.012, 0.8297], ["O", 0.9043, 0.9892, 0.5888], ["Ta", 0.5404, 0.3042, 0.838], ["O", 0.4018, 0.6677, 0.5824], ["O", 0.8609, 0.0898, 0.7948], ["O", 0.5037, 0.762, 0.9516], ["O", 0.0982, 0.5915, 0.8328], ["O", 0.3256, 0.3221, 0.7317], ["O", 0.2661, 0.4631, 0.9588], ["O", 0.975, 0.6264, 0.5285], ["O", 0.7707, 0.2422, 0.7235], ["Ta", 0.9524, 0.5022, 0.8091], ["O", 0.9333, 0.6006, 0.7601], ["Ta", 0.6129, 0.1647, 0.4977], ["O", 0.1943, 0.0283, 0.867], ["O", 0.6655, 0.471, 0.69], ["O", 0.252, 0.9862, 0.9511], ["Ta", 0.3583, 0.8458, 0.9393], ["O", 0.3113, 0.665, 0.8508], ["O", 0.8632, 0.8719, 0.5233], ["Ta", 0.1634, 0.3663, 0.728], ["O", 0.6611, 0.1593, 0.8434], ["O", 0.6127, 0.1205, 0.982], ["Ta", 0.3798, 0.3849, 0.4971], ["O", 0.4272, 0.587, 0.6931], ["O", 0.9008, 0.4487, 0.5865], ["O", 0.3133, 0.116, 0.7891], ["O", 0.7953, 0.713, 0.899], ["O", 0.6174, 0.7626, 0.714], ["O", 0.124, 0.63, 0.9939], ["O", 0.8652, 0.3825, 0.4305], ["O", 0.9043, 0.3503, 0.7867], ["Ta", 0.4964, 0.7719, 0.8472], ["O", 0.6214, 0.6156, 0.4285], ["Ta", 0.533, 0.8618, 0.7553], ["O", 0.1101, 0.7318, 0.719], ["O", 0.3047, 0.6106, 0.7658], ["O", 0.129, 0.1295, 0.4342], ["Ta", 0.6706, 0.3002, 0.6832], ["Ta", 0.278, 0.6926, 0.709], ["O", 0.6275, 0.6196, 0.9942], ["O", 0.6792, 0.2985, 0.5332], ["O", 0.6461, 0.6722, 0.5311], ["O", 0.7309, 0.2582, 0.6309], ["Ta", 0.2429, 0.7208, 0.5934], ["O", 0.1075, 0.0371, 0.6417], ["O", 0.1343, 0.5742, 0.5984], ["O", 0.6186, 0.8844, 0.8551], ["Ta", 0.9002, 0.05, 0.5336], ["O", 0.275, 0.2025, 0.9206], ["Ta", 0.12, 0.1147, 0.6923], ["O", 0.8873, 0.2122, 0.5555], ["Ta", 0.4135, 0.1684, 0.7427], ["Ta", 0.9115, 0.1977, 0.7562], ["O", 0.9504, 0.7729, 0.963], ["Ta", 0.0761, 0.9489, 0.5933], ["O", 0.1408, 0.4345, 0.7839], ["O", 0.716, 0.0607, 0.5249], ["O", 0.6752, 0.9302, 0.7812], ["O", 0.8224, 0.6918, 0.5822], ["O", 0.9895, 0.417, 0.7122], ["O", 0.7655, 0.9416, 0.9512], ["O", 0.0015, 0.9849, 0.928], ["O", 0.045, 0.78, 0.6012], ["O", 0.108, 0.1526, 0.977], ["O", 0.4208, 0.9056, 0.8072], ["O", 0.4547, 0.3012, 0.9682], ["Ta", 0.2751, 0.5287, 0.8124], ["O", 0.7458, 0.4917, 0.9349], ["O", 0.3705, 0.8756, 0.4358], ["O", 0.265, 0.7263, 0.6531], ["O", 0.0903, 0.2173, 0.7516], ["O", 0.5903, 0.6595, 0.6282], ["O", 0.0347, 0.7982, 0.8818], ["O", 0.4376, 0.157, 0.8579], ["O", 0.0482, 0.5707, 0.9165], ["O", 0.2493, 0.7247, 0.9292], ["O", 0.5041, 0.0223, 0.7351], ["Ta", 0.0094, 0.5877, 0.7085], ["O", 0.5379, 0.7218, 0.7947], ["O", 0.2107, 0.4134, 0.8836], ["O", 0.4753, 0.3714, 0.8889], ["O", 0.9428, 0.4193, 0.8646], ["O", 0.7987, 0.7179, 0.4641], ["O", 0.1438, 0.2718, 0.6758], ["O", 0.6566, 0.4625, 0.5902], ["O", 0.181, 0.5267, 0.7015], ["O", 0.8214, 0.5859, 0.8317], ["O", 0.9569, 0.0851, 0.7124], ["Ta", 0.7757, 0.3304, 0.5788], ["O", 0.6992, 0.2262, 0.4538], ["Ta", 0.0506, 0.3928, 0.9062], ["Ta", 0.583, 0.6243, 0.6821], ["Ta", 0.3424, 0.0361, 0.8383], ["O", 0.2215, 0.6897, 0.4565], ["O", 0.3961, 0.8938, 0.884], ["O", 0.4665, 0.4782, 0.5384], ["O", 0.2843, 0.295, 0.458], ["Ta", 0.8787, 0.8599, 0.9174], ["O", 0.3705, 0.8706, 0.9986], ["Ta", 0.3481, 0.3486, 0.925], ["O", 0.0311, 0.5342, 0.4569], ["O", 0.4043, 0.4222, 0.8177], ["O", 0.3764, 0.8164, 0.7287], ["O", 0.9862, 0.3541, 0.961], ["O", 0.4571, 0.2387, 0.5128]]}, "definitions": "The barrier for holes is the channel's valence edge less the insulator's, and that for electrons is the insulator's conduction edge less the channel's. By our own rule, the glass's valence edge passes over one filled level for every 20 anions, which in oxides usually puts it 0.2 to 0.7 eV under the highest, and with nitrogen can put it further. Its conduction edge passes over up to as many empty levels that are spread over fewer than ten atoms.", "run_times": ["r²SCAN and HSE06 on the channel's crystal in our DFT code (8 atoms): 120 s on 16 vCPUs (Intel Xeon).", "melt, quench and vibrations of the glass with PET-MAD, 6 runs (98 atoms): 900 to 1,981 s each on 4 vCPUs (AMD EPYC, Intel Xeon).", "r²SCAN relaxation of the glass in our DFT code, 6 runs (98 atoms): 135 to 507 s each on 16 vCPUs (AMD EPYC, Intel Xeon).", "levels of the glass in our DFT code, once with HSE06 and twice with dielectric-dependent PBE0, 6 runs (98 atoms): 205 to 414 s each on 16 vCPUs (AMD EPYC).", "melt and quench of the insulator on the channel with PET-MAD, 10 runs (216 atoms): 1,011 to 1,139 s each on 16 vCPUs (AMD EPYC).", "r²SCAN relaxation of the stack in our DFT code, 10 runs (216 atoms): 142 to 474 s each on 16 vCPUs (AMD EPYC, Intel Xeon)."]}